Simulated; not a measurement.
{"material": "amorphous SiO₂/largely crystalline HfO₂ with an oxide layer of 50% Ge and 50% V, at 3.6×10¹⁴ cations/cm²", "family": "thinner and thicker dipole layers between amorphous silica and largely crystalline hafnia", "design": {"dopant": "V", "codopant": "Ge", "share": 50, "cations": 4}, "added_cations_1e14_per_cm2": {"Ge": 1.81, "V": 1.81}, "method": "Learned potentials made this structure. NEP89 quenched the two films, and PET-MAD relaxed them, and then, with every mass set to 25 u, melted the middle of the stack at 5000 K, held it at 3200 K for 4.5 ps, cooled it to 1400 K in 9 ps and then to 100 K, and relaxed it. r²SCAN at 500 eV (PAW, Γ point, dipole correction) then relaxed it for up to 12 steps, towards 0.12 eV/Å. Atoms tagged 0 stayed where the potentials put them, and those tagged 2 moved as one body. The undoped stacks' and crystalline oxides' values were calculated beforehand in the DFT code, with the same PAW files. A threshold shift is the vacuum step of a blank, which is the same stack with a layer of HfO₂, less this stack's. The blank's layer has as many cations as this one. What HSE06 adds to the blank is taken from a blank with eight. No cell was tested for whether bonds still join the silica to the hafnia.", "check_against_measurements": "At this dose the method failed its check. With La, Al and Y, mean shifts from the blank were 0.165 V off, where predicting no shift gives 0.166, though the three came out in the measured order. From the stack with no layer, which wasn't the check's zero, they were 0.05 V off. The measured values were interpolated or scaled from other doses, and the other elements and quantities are unchecked at this one. No measured shift was compared for Ge. No measured shift was compared for V.", "limits": "There is no silicon channel, gate metal or fixed charge, and the layer was put at the interface by hand. The potentials have no explicit long-range electrostatics. PET-MAD's energies favour large dipoles more than r²SCAN's do, so it probably exaggerates differences between layers. The slab's free faces can set its gap. The melt's height is fixed by an assumed volume for each oxide, which the added thickness mostly repeats.", "note": "This is one small glass. Its step scatters from glass to glass by 0.6 to 1.2 V, depending on the layer, so only the mean of many is a prediction. A state's shares are as the DFT code divides it among the atoms, and another division would give other shares.", "zero_of_the_shifts": "The blank only adds HfO₂ to HfO₂, which should shift nothing, yet its vacuum step lies 0.21 ± 0.05 V from that of the stack with no layer, for an unknown cause. So the zero of these shifts is unsure by about that much, and those from the blank were mostly more negative than the measured ones. This layer's mean shift is negative from the blank and positive from the stack with no layer, so the calculation doesn't show which way it moves a threshold.", "threshold_shift_of_all_cells_V": {"mean": -0.14, "standard_error": 0.072, "cells": 121, "mean_from_the_stack_with_no_layer": 0.063}, "r2SCAN": {"vacuum_step_hafnia_less_silica_eV": -0.987, "slab_gap_eV": 2.603, "highest_filled_state_shares": {"Si": 0.0, "O": 0.95, "Hf": 0.05, "V": 0.0, "Ge": 0.0}, "lowest_empty_state_shares": {"Si": 0.01, "O": 0.3, "Hf": 0.02, "V": 0.67, "Ge": 0.0}, "threshold_shift_V": -0.351, "largest_force_left_eV_per_angstrom": 0.082, "dopants": {"Ge": {"effective_coordination_number": 3.9, "oxygen_bond_angstrom": 1.776, "share_of_its_oxygens_on_Si": 0.33, "share_of_its_oxygens_on_Hf": 0.33}, "V": {"effective_coordination_number": 3.68, "oxygen_bond_angstrom": 1.702, "share_of_its_oxygens_on_Si": 0.25, "share_of_its_oxygens_on_Hf": 0.5}}, "Si_O_Si_bridges": 45, "oxygens_on_one_Si": 6, "O_O_bonds": 0}, "structure_from_the_learned_potentials": {"cell_angstrom": [10.5, 10.5, 28.0], "elements": "Si O O O O Si Si O O O Si O Si O O Si Si O Si Si O O O O O O O Si O O Si O O O O O O O Si O Si Si O O Si O Si O O O O Si O O O O Si O O O Si O O Si O O Si O O Si Si Si O O O O Hf O O Hf Hf O O O O O Hf O O O O O Hf O O O Hf O O O O O O Hf O O Hf Hf Hf O O O O O Hf O O Hf Hf Hf O O Hf O O Hf O O O O Hf Hf O O Hf O Hf O Hf Hf O Hf Hf O V O O O Ge O O O O Ge O O V", "tags": "1111101001001000110101010100110100111100100110101001001000011110010110111121112112111211121211222122111121221212211111122222212121221122221222221111111111111", "positions_angstrom": [[7.472, 3.492, 14.202], [6.079, 8.502, 13.967], [2.16, 8.372, 11.207], [5.353, 8.191, 17.209], [7.912, 4.341, 12.879], [1.683, 9.349, 5.871], [9.125, 6.915, 9.549], [3.358, 4.165, 8.467], [4.925, 0.256, 5.628], [8.715, 8.4, 10.049], [9.61, 0.079, 6.055], [5.833, 0.377, 8.095], [2.946, 1.999, 11.437], [0.012, 7.313, 8.747], [5.95, 8.423, 5.299], [5.747, 9.278, 8.365], [8.112, 1.862, 9.95], [2.342, 0.513, 11.79], [7.364, 8.308, 6.143], [4.438, 2.819, 14.107], [2.105, 6.207, 7.714], [10.417, 4.561, 12.211], [8.967, 1.576, 5.877], [7.652, 9.729, 11.889], [4.511, 8.769, 7.42], [5.774, 9.224, 9.98], [7.072, 8.589, 7.726], [4.584, 9.181, 5.826], [9.113, 0.614, 10.223], [5.103, 10.201, 12.265], [1.116, 0.447, 8.176], [3.982, 2.52, 12.563], [8.209, 4.13, 6.567], [3.106, 8.949, 5.148], [10.368, 5.116, 15.471], [2.281, 5.82, 12.191], [6.679, 1.267, 10.561], [3.916, 1.445, 14.896], [8.014, 2.541, 6.799], [8.266, 6.064, 8.468], [6.264, 10.288, 11.14], [0.682, 6.831, 7.342], [0.907, 7.991, 6.264], [10.466, 9.56, 11.729], [4.703, 8.933, 13.248], [1.533, 2.036, 8.161], [9.046, 9.679, 10.972], [8.243, 2.182, 8.371], [1.361, 5.064, 9.926], [2.145, 10.183, 7.183], [6.48, 2.259, 6.391], [1.46, 9.819, 11.124], [10.131, 0.107, 7.613], [10.202, 5.732, 6.686], [6.043, 2.775, 13.964], [7.892, 6.78, 5.974], [8.597, 5.654, 6.918], [3.987, 2.076, 7.201], [8.492, 9.428, 5.735], [8.895, 5.952, 10.847], [1.354, 4.651, 11.506], [3.572, 6.455, 10.01], [8.587, 3.233, 10.67], [5.31, 1.259, 6.832], [0.48, 10.253, 5.177], [3.5, 1.984, 9.891], [3.064, 2.584, 8.399], [1.283, 10.263, 9.597], [4.262, 7.614, 12.403], [2.675, 5.5, 9.034], [3.069, 7.061, 11.465], [8.912, 4.515, 11.629], [2.224, 0.185, 16.864], [1.338, 0.682, 14.359], [1.944, 9.315, 21.039], [7.252, 2.764, 18.94], [6.922, 9.433, 17.63], [5.373, 5.466, 17.208], [8.943, 9.315, 21.037], [3.746, 9.328, 17.756], [1.997, 6.753, 18.736], [3.694, 8.988, 22.851], [2.066, 8.275, 17.306], [2.093, 5.46, 17.19], [0.287, 0.192, 19.031], [1.94, 1.342, 20.837], [0.398, 4.207, 17.403], [0.171, 5.46, 19.049], [3.719, 7.943, 19.18], [5.443, 4.063, 21.037], [3.699, 2.735, 18.767], [8.944, 4.067, 21.04], [5.383, 6.727, 18.757], [5.569, 2.974, 17.093], [3.693, 1.296, 22.791], [0.192, 6.548, 22.802], [3.695, 10.428, 21.32], [7.318, 0.277, 19.086], [7.194, 6.547, 22.797], [1.944, 4.066, 21.036], [0.23, 7.968, 18.976], [9.582, 0.714, 16.794], [3.521, 0.19, 19.225], [5.488, 1.723, 18.708], [0.196, 3.737, 22.85], [9.176, 9.968, 14.055], [5.443, 7.842, 22.427], [0.192, 10.43, 21.322], [7.13, 4.274, 17.411], [7.192, 3.737, 22.852], [1.893, 2.916, 17.022], [0.192, 8.99, 22.85], [8.941, 1.343, 20.84], [0.306, 2.754, 19.005], [3.756, 4.142, 17.119], [9.032, 3.348, 17.32], [1.793, 3.108, 11.541], [9.045, 1.781, 18.688], [8.851, 7.088, 18.854], [8.943, 7.843, 22.428], [8.944, 6.594, 20.843], [3.695, 6.546, 22.799], [5.443, 2.591, 22.427], [5.441, 1.342, 20.841], [0.193, 1.296, 22.793], [1.985, 1.624, 18.653], [7.192, 8.988, 22.851], [8.374, 7.264, 14.325], [5.441, 6.59, 20.843], [5.299, 0.222, 17.397], [8.943, 2.591, 22.426], [1.942, 7.844, 22.431], [8.584, 6.136, 17.086], [7.214, 5.485, 19.16], [0.194, 5.182, 21.328], [5.444, 9.313, 21.035], [3.694, 5.18, 21.326], [7.194, 1.295, 22.798], [0.283, 9.32, 17.478], [7.194, 5.178, 21.325], [1.942, 6.594, 20.846], [1.944, 2.591, 22.423], [7.195, 10.429, 21.324], [3.693, 3.737, 22.851], [2.687, 0.286, 15.079], [3.862, 3.97, 15.058], [7.041, 8.006, 19.106], [7.328, 10.094, 15.635], [7.747, 8.896, 14.248], [10.469, 7.758, 15.91], [7.435, 4.494, 15.422], [3.694, 5.42, 19.19], [8.519, 2.227, 14.469], [8.752, 0.711, 15.248], [8.837, 8.778, 17.567], [3.524, 9.36, 14.312], [9.439, 6.506, 15.579]]}, "structure_after_r2SCAN": {"cell_angstrom": [10.5, 10.5, 28.0], "elements": "Si O O O O Si Si O O O Si O Si O O Si Si O Si Si O O O O O O O Si O O Si O O O O O O O Si O Si Si O O Si O Si O O O O Si O O O O Si O O O Si O O Si O O Si O O Si Si Si O O O O Hf O O Hf Hf O O O O O Hf O O O O O Hf O O O Hf O O O O O O Hf O O Hf Hf Hf O O O O O Hf O O Hf Hf Hf O O Hf O O Hf O O O O Hf Hf O O Hf O Hf O Hf Hf O Hf Hf O V O O O Ge O O O O Ge O O V", "tags": "1111101001001000110101010100110100111100100110101001001000011110010110111121112112111211121211222122111121221212211111122222212121221122221222221111111111111", "positions_angstrom": [[7.7, 3.309, 14.112], [6.322, 8.362, 13.874], [2.309, 8.39, 11.198], [5.702, 8.055, 17.109], [8.021, 4.224, 12.805], [1.683, 9.349, 5.871], [9.14, 6.89, 9.551], [3.358, 4.165, 8.467], [4.925, 0.256, 5.628], [8.72, 8.362, 10.058], [9.61, 0.079, 6.055], [5.833, 0.377, 8.095], [3.052, 1.984, 11.424], [0.012, 7.313, 8.747], [5.95, 8.423, 5.299], [5.747, 9.278, 8.365], [8.199, 1.834, 9.941], [2.413, 0.514, 11.768], [7.364, 8.308, 6.143], [4.682, 2.688, 14.033], [2.105, 6.207, 7.714], [10.521, 4.55, 12.227], [8.967, 1.576, 5.877], [7.766, 9.733, 11.877], [4.511, 8.769, 7.42], [5.828, 9.233, 9.981], [7.072, 8.589, 7.726], [4.584, 9.181, 5.826], [9.197, 0.573, 10.168], [5.234, 10.146, 12.298], [1.116, 0.447, 8.176], [4.165, 2.436, 12.5], [8.209, 4.13, 6.567], [3.106, 8.949, 5.148], [10.687, 4.945, 15.356], [2.379, 5.843, 12.195], [6.774, 1.254, 10.575], [4.149, 1.328, 14.823], [8.014, 2.541, 6.799], [8.266, 6.064, 8.468], [6.366, 10.269, 11.147], [0.682, 6.831, 7.342], [0.907, 7.991, 6.264], [10.561, 9.493, 11.657], [4.917, 8.826, 13.235], [1.533, 2.036, 8.161], [9.132, 9.65, 10.936], [8.243, 2.182, 8.371], [1.392, 5.064, 9.955], [2.145, 10.183, 7.183], [6.48, 2.259, 6.391], [1.557, 9.805, 11.097], [10.131, 0.107, 7.613], [10.202, 5.732, 6.686], [6.28, 2.576, 13.876], [7.892, 6.78, 5.974], [8.597, 5.654, 6.918], [3.987, 2.076, 7.201], [8.492, 9.428, 5.735], [8.984, 5.9, 10.828], [1.46, 4.659, 11.538], [3.616, 6.442, 9.977], [8.776, 3.178, 10.626], [5.31, 1.259, 6.832], [0.48, 10.253, 5.177], [3.542, 1.97, 9.863], [3.064, 2.584, 8.399], [1.351, 10.25, 9.577], [4.425, 7.552, 12.351], [2.675, 5.5, 9.034], [3.186, 7.057, 11.448], [9.038, 4.462, 11.595], [2.522, 0.068, 16.791], [1.545, 0.533, 14.326], [2.298, 9.191, 20.928], [7.59, 2.63, 18.85], [7.27, 9.298, 17.546], [5.726, 5.325, 17.119], [9.297, 9.191, 20.926], [4.086, 9.188, 17.638], [2.332, 6.629, 18.624], [4.049, 8.864, 22.741], [2.397, 8.146, 17.2], [2.425, 5.328, 17.093], [0.614, 0.07, 18.92], [2.294, 1.218, 20.726], [0.736, 4.072, 17.288], [0.501, 5.339, 18.93], [4.063, 7.819, 19.062], [5.798, 3.939, 20.926], [4.039, 2.612, 18.678], [9.298, 3.943, 20.93], [5.733, 6.604, 18.646], [5.902, 2.828, 17.002], [4.047, 1.172, 22.681], [0.547, 6.424, 22.691], [4.049, 10.304, 21.21], [7.678, 0.149, 18.978], [7.548, 6.423, 22.686], [2.299, 3.942, 20.925], [0.566, 7.845, 18.877], [9.886, 0.569, 16.668], [3.868, 0.059, 19.109], [5.825, 1.583, 18.607], [0.55, 3.613, 22.74], [9.446, 9.784, 13.961], [5.797, 7.718, 22.316], [0.547, 10.306, 21.211], [7.47, 4.12, 17.326], [7.546, 3.613, 22.742], [2.231, 2.778, 16.926], [0.547, 8.866, 22.74], [9.295, 1.219, 20.73], [0.65, 2.633, 18.904], [4.096, 4.016, 17.054], [9.373, 3.196, 17.215], [1.951, 3.139, 11.583], [9.389, 1.652, 18.587], [9.193, 6.942, 18.74], [9.297, 7.719, 22.317], [9.299, 6.47, 20.732], [4.049, 6.422, 22.688], [5.797, 2.467, 22.316], [5.795, 1.218, 20.73], [0.547, 1.172, 22.683], [2.325, 1.501, 18.562], [7.546, 8.864, 22.741], [8.638, 7.113, 14.254], [5.795, 6.466, 20.733], [5.645, 0.084, 17.306], [9.298, 2.467, 22.316], [2.297, 7.72, 22.32], [8.918, 5.986, 16.962], [7.577, 5.358, 19.053], [0.548, 5.058, 21.217], [5.799, 9.189, 20.924], [4.049, 5.056, 21.215], [7.548, 1.171, 22.687], [0.605, 9.177, 17.391], [7.548, 5.054, 21.215], [2.296, 6.47, 20.736], [2.298, 2.467, 22.312], [7.549, 10.305, 21.213], [4.048, 3.613, 22.74], [2.919, 0.175, 15.026], [4.169, 3.859, 14.988], [7.39, 7.876, 19.014], [7.608, 9.963, 15.537], [7.994, 8.741, 14.179], [10.797, 7.588, 15.799], [7.727, 4.291, 15.343], [4.04, 5.298, 19.074], [8.773, 2.05, 14.3], [9.053, 0.558, 15.123], [9.17, 8.617, 17.438], [3.771, 9.22, 14.348], [9.766, 6.348, 15.457]]}, "run_times": ["melt and quench of 2 cells with the learned potential PET-MAD, 64 runs (157 atoms): 1,964 to 4,456 s each on 4 vCPUs (AMD EPYC, Intel Xeon).", "r²SCAN relaxation, 128 runs (157 atoms): 90 to 927 s each on 16 vCPUs (AMD EPYC, Intel Xeon).", "HSE06 single point, 4 runs (157 atoms): 409 to 701 s each on 16 vCPUs (AMD EPYC)."]}